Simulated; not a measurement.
{"formula": "Sr2HfZrO6", "space_group": "Fm-3m", "property": "band gap under pressure", "method": {"name": "r²SCAN, from cells of slightly less and more volume with the shape and atoms relaxed, at 0 K", "program": "dft", "known_error": "In our tests of r²SCAN on nine mostly stiff crystals without moments, the gap's dE/d ln V was on average 1.0 eV from the measured one and its dE/dP 7 meV per GPa, though a soft crystal's error per GPa can be many times that."}, "notes": ["The slopes leave out spin–orbit coupling, which can change them.", "The remaining notes are on the crystal's structure and ground state.", "The gap in r²SCAN is typically 20 to 30% too narrow, by our tests."], "values": {"gap_slope_with_pressure_meV_per_GPa": 14.2, "gap_slope_with_log_volume_eV": -2.43, "least_direct_gap_slope_with_log_volume_eV": -2.43, "hydrostatic_bulk_modulus_GPa": 170}, "structure": {"cell": {"a": 8.265}, "sites": [["Sr", "8c", 0.25, 0.25, 0.25], ["Hf", "4a", 0, 0, 0], ["Zr", "4b", 0.5, 0.5, 0.5], ["O", "24e", 0.2491, 0, 0]], "relaxed_in": "r²SCAN", "starting_structure": "a calculated one from the Materials Project"}, "ground_state": {"method": "r²SCAN", "program": "dft", "energy_above_hull_meV_per_atom": 45, "band_gap_eV": 4.11, "band_gap_with_spin_orbit_eV": 4.06, "magnetic_order": "none"}, "notes_on_the_results": {"notes": ["With 2% less and more volume (steps of 0.02 in ln V), and the shape and atoms relaxed, the pressure changes by +3.55 and −3.26 GPa, which is a bulk modulus of 170 GPa.", "The r²SCAN gap changes by +48 meV when squeezed and by −49 meV when stretched, so dE/d ln V is −2.43 eV and dE/dP is 14.2 meV per GPa.", "The gap stays direct, so the least direct gap has nearly the same slope.", "The remaining notes are on the crystal's structure and ground state.", "Another structure of this formula, one from our own calculations in space group P2_1/c, lies 45 meV per atom below the crystal."]}, "run_times": {"this_property": ["r²SCAN relaxation in a fixed cell, 3 runs (10 atoms, 7×7×7 k-mesh): from 7 s (1 step) to 9 s (3 steps) on 4 vCPUs (AMD EPYC), summing to 24 s.", "r²SCAN single point with band energies, 3 runs (10 atoms, 4×4×4 k-mesh, bands at 22 k-points): 5 to 7 s each on 4 vCPUs (AMD EPYC), summing to 19 s.", "Together these used 2.9 vCPU-minutes."]}}